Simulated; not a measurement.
{"formula": "KMgF3", "space_group": "Pm-3m", "property": "relaxed structure and ground state", "method": {"name": "vdW-DF2", "program": "VASP 6.6.1", "in_general": "The crystal is relaxed with density functional theory in VASP, a plane-wave PAW code, using vdW-DF2, a nonlocal van der Waals functional, with spin. DFT starts from a learned potential's guess (PET-MAD or PET-OMat) where that lies near the starting structure, and from the starting structure too where the guess goes far. A few collinear magnetic orders are tried wherever a moment survives, and the relaxation keeps the starting symmetry unless such an order lowers it. All this is at 0 K, for perfectly ordered crystals, without zero-point energy, spin–orbit coupling or a Hubbard U. VASP gives the energies, forces and stresses, and our own optimiser moves the atoms and the cell, with the stress corrected for the finite cutoff."}, "structure": {"cell": {"a": 4.059}, "sites": [["K", "1a", 0, 0, 0], ["Mg", "1b", 0.5, 0.5, 0.5], ["F", "3c", 0, 0.5, 0.5]], "relaxed_in": "vdW-DF2", "starting_structure": "a measured one from the Crystallography Open Database", "before_relaxation": {"space_group": "Pm-3m", "cell": {"a": 3.99}, "sites": [["K", "1a", 0, 0, 0], ["Mg", "1b", 0.5, 0.5, 0.5], ["F", "3c", 0, 0.5, 0.5]]}}, "values": {"volume_Å3_per_atom": 13.37, "density_g_per_cm3": 2.99, "formation_energy_eV_per_atom": -3.643, "band_gap_eV": 6.92, "least_direct_gap_eV": 7.24, "magnetic_order": "none"}, "measured": ["Measured at an unlisted temperature: a = 3.990 Å (Chakhmouradian et al., Physics and Chemistry of Minerals, 2001; COD 9006966). The relaxed volume is 5.3% larger."], "notes_on_the_results": {"notes": ["Relaxed KMgF₃: space group Pm-3m, 5 atoms in the primitive cell, 13.37 Å³ per atom, 2.99 g/cm³", "Neighbours: K has 12 F at 2.87 Å [KF₁₂ cuboctahedron]. Mg has 6 F at 2.03 Å [MgF₆ octahedron]. F has 2 Mg at 2.03 Å (180° apart) and 4 K at 2.87 Å. The shortest K–Mg distance is 3.51 Å.", "Formation energy: −3.643 eV per atom, from bcc K (space group Im-3m), hcp Mg (space group P6_3/mmc) and F₂ molecules.", "Magnetism: no moments survive from a start with parallel spins.", "Band gap (vdW-DF2): 6.92 eV, indirect, from R to Γ. The least direct gap is 7.24 eV, at Γ."]}, "run_times": {"this_calculation": ["VASP, vdW-DF2 single point, 2 runs (5 atoms): 16 s (5×5×5 k-mesh, spin-polarised, light settings) and 27 s (500 k-points) on 16 vCPUs (AMD EPYC).", "The learned potential PET-OMat, finite-difference Hessian to precondition DFT's relaxation (5 atoms): 9 s on 4 vCPUs (Intel Xeon).", "VASP, vdW-DF2 relaxation (5 atoms, 5×5×5 k-mesh, 3 steps): 24 s on 16 vCPUs (AMD EPYC).", "VASP, vdW-DF2 single point with band energies (5 atoms, 128 k-points, bands at 53 k-points): 26 s on 16 vCPUs (AMD EPYC).", "Together these used 25 vCPU-minutes."]}}